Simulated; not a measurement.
{"formula": "ScMg", "space_group": "Pmmn", "property": "plasma frequency and Fermi velocity", "method": {"name": "r²SCAN", "program": "The DFT code and BoltzTraP2 26.3.1", "known_error": "In our tests on 28 metals, its plasma frequencies missed the measured ones by 13% in the median and were mostly too high, most of all in the magnets Fe and FeSn, at 1.7 and 2.6 times the measured."}, "notes": ["BoltzTraP2 interpolated the bands from 1285 irreducible k-points. The sums over the Fermi surface are at 300 K, without spin–orbit coupling. The plasma frequency is Drude's, unscreened. All electrons are taken to have one mean free path λ, which isn't calculated. Correlations that make electrons heavier are left out.", "These are the figures of the magnetic order that is given, and can change much with that order."], "caution": "The crystal's structure or ground state is in some doubt; see the notes after the results.", "structure": {"origin_choice": 2, "cell": {"a": 3.405, "b": 5.145, "c": 10.777}, "sites": [["Sc", "2a", 0.25, 0.25, 0.0355], ["Sc", "2b", 0.25, 0.75, 0.2242], ["Mg", "2a", 0.25, 0.25, 0.5219], ["Mg", "2b", 0.25, 0.75, 0.7163]], "relaxed_in": "r²SCAN", "starting_structure": "a calculated one from the Open Quantum Materials Database"}, "values": {"plasma_frequency_eV": 2.76, "rms_fermi_velocity_1e5_m_per_s": 2.62, "resistivity_times_mean_free_path_1e-16_ohm_m2": 19.1, "lowest_plasma_frequency_eV": 1.99, "highest_plasma_frequency_eV": 3.28, "resistivity_times_mean_free_path_along_best_axis_1e-16_ohm_m2": 15.7, "resistivity_times_mean_free_path_along_worst_axis_1e-16_ohm_m2": 28.8, "spin_polarisation_of_current_percent": -11}, "ground_state": {"method": "r²SCAN", "program": "dft", "energy_above_hull_meV_per_atom": 14, "magnetic_order": "ferromagnetic", "kind_of_order_is_decided_in_this_method": false}, "notes_on_the_results": {"notes": ["The plasma frequency is 3.28 eV along a, 2.86 along b and 1.99 along c, with a root mean square of 2.76.", "The resistivity times λ is 15.7 × 10⁻¹⁶ Ω m² along a, 17.0 along b and 28.8 along c, with a harmonic mean of 19.1.", "The mean plasma frequency is 1.84 eV for the majority spin and 2.06 eV for the minority spin, which add in squares. In these sums the two spins have 0.45 and 0.55 states per eV and atom, with root-mean-square velocities of 2.60 and 2.64 × 10⁵ m/s. With one relaxation time, the current's spin polarisation is 11%, in favour of the minority spin.", "The remaining notes are on the crystal's structure and ground state.", "The crystal lies 14 meV per atom above another structure of this formula, one from the Materials Project in space group Pm-3m.", "The magnetic order is undecided, since the lowest states are too close to rank with confidence. DFT often gives a metal weak moments that the real one lacks, so this one's may not be real."]}, "run_times": {"this_property": ["r²SCAN single point with band energies, 8 runs (8 atoms, 462 k-points, spin-polarised): from 19 s (bands at 320 k-points) to 62 s (bands at 642 k-points) on 16 vCPUs, summing to 4.7 min.", "BoltzTraP2, band interpolation and Boltzmann transport, 4 runs (8 atoms): from 4 s (14 bands, 88 irreducible k-points) to 12 s (15 bands, 1,285 irreducible k-points) on 4 vCPUs (AMD EPYC), summing to 25 s.", "Together these used 77 vCPU-minutes."]}}